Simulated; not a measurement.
{"formula": "La2Pd3AuSi4", "space_group": "P-4m2", "property": "relaxed structure and formation energy", "method": {"name": "r²SCAN", "program": "dft", "known_error": "On alloys and other crystals with few anions or none in our tests, it missed measured formation enthalpies by 0.05 eV per atom and volumes by 1.5% on average. Its competing phases and elements may have used any of our builds. Put on one zero, their energies agreed within 0.13 meV per atom in nine of ten, but about one magnetic run in fifty ended in another state."}, "notes": ["A learned potential took the relaxation's first steps, and DFT finished it. No distortion of lower symmetry was looked for, except any that an order of spins or orbitals brings, so the crystal may be unstable against one.", "The values with spin–orbit coupling rest on a further run, with no atom moved. All the others leave it out.", "The hull is built from a list of measured and predicted phases of these elements, in the same method. Most of those were relaxed by a learned potential and then loosely by DFT, which in a few left the potential's cell as it was.", "In our tests the cohesive energies of 22 transition metals missed by 0.4 eV per atom on average, and a compound carries its elements' errors in proportion.", "The states at the Fermi level are averaged over about 0.1 eV.", "A label such as Pd1 counts that element's sites, in the structure's order.", "The formation energy is relative to double hcp La, fcc Pd (ferromagnetic in r²SCAN, unlike the real metal; the moments lower that metal by about 10 meV per Pd atom), fcc Au and diamond Si.", "Our list of phases has no other structure of this formula, so none was compared."], "structure": {"cell": {"a": 4.306, "c": 10.043}, "sites": [["La", "2g", 0, 0.5, 0.2554], ["Pd", "1a", 0, 0, 0], ["Pd", "2g", 0, 0.5, 0.6175], ["Au", "1b", 0.5, 0.5, 0], ["Si", "1c", 0.5, 0.5, 0.5], ["Si", "1d", 0, 0, 0.5], ["Si", "2g", 0, 0.5, 0.8642]], "relaxed_in": "r²SCAN", "before_relaxation": {"source": "a calculated one from the Alexandria database", "space_group": "P-4m2", "cell": {"a": 4.325, "c": 10.073}, "sites": [["La", "2g", 0, 0.5, 0.2556], ["Pd", "1a", 0, 0, 0], ["Pd", "2g", 0, 0.5, 0.618], ["Au", "1b", 0.5, 0.5, 0], ["Si", "1c", 0.5, 0.5, 0.5], ["Si", "1d", 0, 0, 0.5], ["Si", "2g", 0, 0.5, 0.8628]]}}, "values": {"formation_energy_eV_per_atom": -0.883, "energy_above_hull_meV_per_atom": 14, "cohesive_energy_eV_per_atom": 5.11, "band_gap_eV": 0.0, "states_at_fermi_level_per_eV_per_atom": 0.4, "unenhanced_sommerfeld_coefficient_mJ_per_K2_per_mol_of_atoms": 0.94, "density_g_per_cm3": 8.08, "volume_Å3_per_atom": 18.62, "magnetic_order": "none", "formation_energy_with_spin_orbit_eV_per_atom": -0.89, "band_gap_with_spin_orbit_eV": 0.0, "states_at_fermi_level_with_spin_orbit_per_eV_per_atom": 0.4, "dimensions_of_bonding": 3, "is_polar": false, "nearest_neighbours_Å": {"Pd–Si": 2.46, "Au–Si": 2.55, "La–Si": 3.27}, "neighbours": {"La": "8 Si at 3.27 Å, 6 Pd (4 at 3.30 and 2 at 3.35 Å) and 2 Au at 3.35 Å", "Pd1": "4 Si at 2.55 Å, 4 Au at 3.05 Å and 4 La at 3.35 Å", "Pd2": "5 Si (4 at 2.46 and 1 at 2.48 Å) and 4 La at 3.30 Å", "Au": "4 Si at 2.55 Å, 4 Pd at 3.05 Å and 4 La at 3.35 Å", "Si1 and Si2": "4 Pd at 2.46 Å, 4 Si at 3.05 Å and 4 La at 3.27 Å", "Si3": "3 Pd (1 at 2.48 and 2 at 2.55 Å), 2 Au at 2.55 Å and 4 La at 3.27 Å"}, "shortest_distances_of_other_pairs_Å": {"Pd–Pd": 3.85}, "lowest_mixture_of_other_formulas": [{"formula": "LaPd2Si2", "space_group": "I4/mmm", "share_of_atoms": 0.5, "formation_energy_eV_per_atom": -0.958, "structure_is_from": "the Materials Project"}, {"formula": "LaPdAuSi2", "space_group": "I-4m2", "share_of_atoms": 0.5, "formation_energy_eV_per_atom": -0.836, "structure_is_from": "OQMD"}], "energy_above_that_mixture_meV_per_atom": 14}, "notes_on_the_results": {"notes": ["No lower state came from starting with parallel spins."]}, "run_times": {"relaxation_and_ground_state": ["The learned potential PET-MAD, first guess at the structure, which DFT may not use (10 atoms): 14 s on 4 vCPUs (Intel Xeon).", "r²SCAN single point, 5 runs (10 atoms): from 10 s (192 k-points, light settings) to 22 s (486 k-points) on 4 vCPUs (AMD EPYC), summing to 88 s.", "r²SCAN relaxation (10 atoms, 196 k-points, 5 steps): 27 s on 4 vCPUs (AMD EPYC).", "r²SCAN relaxation (10 atoms, 486 k-points, 4 steps): 17 s on 16 vCPUs (AMD EPYC).", "r²SCAN single point with band energies (10 atoms, 256 k-points, bands at 126 k-points): 12 s on 16 vCPUs (AMD EPYC).", "r²SCAN single point with density of states (10 atoms, 147 k-points, 1,176-point k-mesh for the density of states): 22 s on 4 vCPUs (AMD EPYC).", "r²SCAN+SOC single point with density of states (10 atoms, 147 k-points, 1,176-point k-mesh for the density of states): 34 s on 16 vCPUs (AMD EPYC).", "Together these used 27 vCPU-minutes."]}}